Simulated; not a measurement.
{"subject": "Diffusion of Sc along the coincidence interface of Mo(110) with β-Si3N4(0001)", "series": ["Solutes and the host's own atoms diffusing along the coincidence interface of Mo(110) with β-Si3N4(0001), in which the moving element changes", "Diffusion of Sc along interfaces of Mo (bcc), in which the liner or cap changes"], "method": "Plane-wave PAW r²SCAN, at a cutoff of 510 eV, with no spin–orbit coupling, zero-point energy, tunnelling or entropy. The periodic cell has 202 sites and one defect, 7.7 Å from its images. Its size is fixed, as are the atoms at its second interface, 13.0 Å away through the Mo and 12.1 Å on the other side. The perfect crystal's cell has 128 sites, and meshes that are about as dense. A learned potential proposed the defect's forms and the hops between them, some of several atoms at once, from 4.5 Å into the Mo, where heights are negative, to 1.0 Å beyond the interface. The guest wasn't tried on the sites of the Si3N4 or inside that, where it may lie lower. An optimiser of ours then relaxed on r²SCAN's forces the forms that might be lowest, and the forms and saddles of the lowest routes, aiming at 0.03 eV/Å, on 3 k-points and with a Gaussian smearing of 0.25 eV. Those runs had no spin. It passed by those of the host's hops that the potential, corrected by the case's DFT results, put about 0.3 eV or more under their route's top. For some lesser hop it found only a path that stays under the route's top, and no saddle. Hops in which atoms pass from site to site in a ring round the cell were left out. Each relaxed hop was traced from end to end, in steps that move no atom by more than about 1 Å, so a short one may have no points but its ends and its top. No frequencies were calculated. Each energy is a single point on 24 k-points, with a search for lower electronic states, extrapolated from a smearing of 0.15 eV. There the program solves a few k-points and interpolates to the rest, and the search's trials take a coarser mesh. The other methods are such single points on r²SCAN's deciding structures, on 24 k-points, scaled to their own volume of Mo: PBEsol (480 eV, lengths × 0.9932) and RPBE (480 eV, lengths × 1.008). Lengths, charges and moments are r²SCAN's. A route is a chain of hops that carries Sc on without end, at least partly along the named direction, and its migration barrier is its highest point over that defect's lowest form. A guest and its vacancy or extra atom travel together, within about half the cell's width, so routes on which they part are left out. Each activation energy counts from the lowest state in its own cell, so where the interface binds the mover it can have a higher one than the crystal and still carry more. An activation energy adds the cost of forming that defect from the lowest state of Sc in the same cell, with the host's atoms taken from or given to the perfect crystal.", "known_errors": "In random cases without a gap, a second search, twice as hard and on another potential, changed the easiest direction's value by 0.03 eV on average (2% of the mean value), and by over 0.1 eV in 4 of 32, and the other direction's by 0.02 eV on average (1% of the mean value), and by over 0.1 eV in 3 of 32. In tests, mostly of metals' grain boundaries, a new search in a cell of about twice the area changed the easiest direction's value by 0.15 eV on average (8% of the mean value), and by over 0.1 eV in 7 of 12, and the other direction's by 0.13 eV on average (6% of the mean value), and by over 0.1 eV in 3 of 11. One ordered boundary or interface at 0 K isn't a real one, which is more disordered and has many routes.", "lab_check": "This sort missed its lab check, of activation energies along wires' interfaces. Differences between liners or caps were off by 0.39 eV, or 128% of their measured size. Real liners and caps are often amorphous, and ours are crystals.", "clean_interface": {"method": "r²SCAN", "surface_cells_of_wire_and_partner": [15, 2], "angle_between_their_shortest_lattice_vectors_deg": 19.5, "wire_strain_percent": 0, "partner_principal_strains_percent": [3.6, 1.5], "wire_thickness_A": 13.0, "partner_thickness_A": 12.1, "wire_atoms_in_a_full_layer": 15, "wire_atoms_added_at_the_interface": 0, "wires_outer_layers": [{"atoms": 15, "spacing_from_the_partners_first_layer_A": 1.93}], "pairs_across_the_interface": {"Mo-N": {"shortest_A": 2.11, "within_2.7_A": {"pairs_per_nm2": 15.2, "mean_A": 2.3}}, "Mo-Si": {"shortest_A": 2.39, "within_3.18_A": {"pairs_per_nm2": 18.0, "mean_A": 2.68}}}, "work_of_parting_one_layer_within_the_wire_J_m2": 5.85, "found_by": "learned potentials' searches over translations and the number of the wire's atoms, with the lowest forms relaxed in r²SCAN. The orientation and termination were chosen, and the interface was kept sharp."}, "doubts": ["Some of these results are doubtful; see the notes after them."], "in_the_perfect_crystal": [{"defect": "Sc on a site", "searched": {"PET-MAD": {"starts": 5, "forms": 1}, "r²SCAN": {"forms": 1}}, "forms": [{"form": "A", "Sc": {"neighbours_A": {"Mo": [2.78, 2.78, 2.78, 2.78, 2.78, 2.78, 2.78, 2.78, 3.15, 3.15, 3.15, 3.15, 3.15, 3.15]}, "next_atom_beyond_those_A": 4.46, "Voronoi_volume_A3": 16.3, "from_the_nearest_Mo_site_A": 0.0, "Bader_charge_e": 1.36}, "over_the_lowest_form_eV": {"r²SCAN": 0.0}}], "lowest_form_over_the_lowest_state_of_Sc_here_eV": {"r²SCAN": 0.0, "PBEsol": 0.0, "RPBE": 0.0}}, {"defect": "Sc in place of Mo, with one Mo vacancy", "searched": {"PET-MAD": {"starts": 25, "forms": 7, "paths": 16}, "r²SCAN": {"forms": 4, "paths": 2}}, "forms": [{"form": "A", "Sc": {"neighbours_A": {"Mo": [2.75, 2.75, 2.75, 2.84, 2.84, 2.84, 2.97, 3.05, 3.05, 3.05, 3.26, 3.26, 3.26]}, "next_atom_beyond_those_A": 4.23, "Voronoi_volume_A3": 18.6, "from_the_nearest_Mo_site_A": 0.23, "Bader_charge_e": 1.4}, "emptiest_Mo_site_before_it_was_emptied": {"neighbours_A": {"Mo": [2.73, 2.73, 2.73, 2.73, 2.73, 2.73, 2.73, 2.73, 3.15, 3.15, 3.15, 3.15, 3.15, 3.15]}, "next_atom_beyond_those_A": 4.46, "Voronoi_volume_A3": 15.6}, "nearest_atom_to_that_site_now_A": 2.49, "Sc_to_that_A": 2.49, "over_the_lowest_form_eV": {"r²SCAN": 0.0}}, {"form": "B", "Sc": {"neighbours_A": {"Mo": [2.78, 2.78, 2.78, 2.78, 2.78, 2.78, 2.79, 2.79, 3.14, 3.14, 3.14, 3.14, 3.16, 3.16]}, "next_atom_beyond_those_A": 4.45, "Voronoi_volume_A3": 16.3, "from_the_nearest_Mo_site_A": 0.01, "Bader_charge_e": 1.36}, "emptiest_Mo_site_before_it_was_emptied": {"neighbours_A": {"Mo": [2.73, 2.73, 2.73, 2.73, 2.73, 2.73, 2.73, 2.73, 3.15, 3.15, 3.15, 3.15, 3.15, 3.15]}, "next_atom_beyond_those_A": 4.46, "Voronoi_volume_A3": 15.6}, "nearest_atom_to_that_site_now_A": 2.68, "Sc_to_that_A": 4.44, "over_the_lowest_form_eV": {"r²SCAN": 0.17}}], "lowest_form_over_the_lowest_state_of_Sc_here_eV": {"r²SCAN": 2.94, "PBEsol": 2.9, "RPBE": 2.65}, "main_hops": [{"hop": 1, "between_forms": ["A", "A"], "atoms_that_move_A": [["Sc", 2.26]], "Sc_at_the_top": {"neighbours_A": {"Mo": [2.74, 2.74, 2.74, 2.74, 2.74, 2.74]}, "next_atom_beyond_those_A": 3.39, "Voronoi_volume_A3": 20.3, "Bader_charge_e": 1.4}, "top_over_its_two_ends_eV": {"r²SCAN": [0.7, 0.7]}, "top_over_the_lowest_form_eV": {"r²SCAN": 0.7}}, {"hop": 2, "between_forms": ["A", "B"], "atoms_that_move_A": [["Mo", 2.65]], "Mo_at_the_top": {"neighbours_A": {"Mo": [2.64, 2.67, 2.67, 2.71, 2.71, 2.73]}, "next_atom_beyond_those_A": 3.14, "Voronoi_volume_A3": 19.2, "Bader_charge_e": 0.04}, "top_over_its_two_ends_eV": {"r²SCAN": [1.43, 1.26]}, "top_over_the_lowest_form_eV": {"r²SCAN": 1.43}}], "lowest_route_in_any_direction": {"hops_in_a_repeat": 7, "repeat_A": 2.74, "highest_hop": 2, "migration_barrier_eV": {"r²SCAN": 1.43, "PBEsol": 1.32, "RPBE": 1.28}}}, {"defect": "Sc as an interstitial, or on a site beside an interstitial Mo atom", "not_calculated": "The learned potential put this defect's forms, and any routes that it found, over 1 eV above another's."}], "at_the_interface": [{"defect": "Sc on a site", "searched": {"PET-MAD": {"starts": 46, "forms": 30}, "r²SCAN": {"forms": 2}}, "forms": [{"form": "A", "Sc": {"height_A": -0.35, "neighbours_A": {"N": [2.15, 2.54, 2.72], "Mo": [2.8, 2.88], "Si": [2.91]}, "next_atom_beyond_those_A": 2.94, "Voronoi_volume_A3": 16.6, "from_the_nearest_Mo_site_A": 0.45, "Bader_charge_e": 1.57}, "over_the_lowest_form_eV": {"r²SCAN": 0.0}}, {"form": "B", "Sc": {"height_A": -0.46, "neighbours_A": {"N": [2.35, 2.88, 3.16], "Mo": [2.79, 2.83, 2.85, 2.96, 3.14, 3.16], "Si": [2.98]}, "next_atom_beyond_those_A": 3.23, "Voronoi_volume_A3": 17.9, "from_the_nearest_Mo_site_A": 0.49, "Bader_charge_e": 1.52}, "over_the_lowest_form_eV": {"r²SCAN": 0.08}}]}, {"defect": "Sc in place of Mo, with one Mo vacancy", "searched": {"PET-MAD": {"starts": 330, "forms": 333, "paths": 438}, "r²SCAN": {"forms": 45, "paths": 30, "further_tops_looked_at": 13}}, "forms": [{"form": "A", "Sc": {"height_A": -0.29, "neighbours_A": {"N": [2.2, 2.43, 2.54]}, "next_atom_beyond_those_A": 2.84, "Voronoi_volume_A3": 17.3, "from_the_nearest_Mo_site_A": 0.59, "Bader_charge_e": 1.62}, "emptiest_Mo_site_before_it_was_emptied": {"height_A": -0.87, "neighbours_A": {"N": [2.23, 2.56], "Si": [2.61, 2.66], "Mo": [2.72, 2.78, 2.8, 2.81, 2.84, 2.94]}, "next_atom_beyond_those_A": 3.13, "Voronoi_volume_A3": 14.8}, "nearest_atom_to_that_site_now_A": 2.12, "Sc_to_that_A": 2.59, "over_the_lowest_form_eV": {"r²SCAN": 0.0}}, {"form": "B", "Sc": {"height_A": -0.71, "neighbours_A": {"N": [2.18, 2.19]}, "next_atom_beyond_those_A": 2.59, "Voronoi_volume_A3": 15.7, "from_the_nearest_Mo_site_A": 0.19, "Bader_charge_e": 1.57}, "emptiest_Mo_site_before_it_was_emptied": {"height_A": -0.87, "neighbours_A": {"N": [2.23, 2.56], "Si": [2.61, 2.66], "Mo": [2.72, 2.78, 2.8, 2.81, 2.84, 2.94]}, "next_atom_beyond_those_A": 3.13, "Voronoi_volume_A3": 14.8}, "nearest_atom_to_that_site_now_A": 2.12, "Sc_to_that_A": 2.69, "over_the_lowest_form_eV": {"r²SCAN": 0.45}}, {"form": "C", "Sc": {"height_A": -0.78, "neighbours_A": {"N": [2.08]}, "next_atom_beyond_those_A": 2.78, "Voronoi_volume_A3": 17.6, "from_the_nearest_Mo_site_A": 0.14, "Bader_charge_e": 1.5}, "emptiest_Mo_site_before_it_was_emptied": {"height_A": -0.77, "neighbours_A": {"N": [2.12]}, "next_atom_beyond_those_A": 2.7, "Voronoi_volume_A3": 15.9}, "nearest_atom_to_that_site_now_A": 2.3, "Sc_to_that_A": 3.3, "over_the_lowest_form_eV": {"r²SCAN": 1.65}}, {"form": "D", "Sc": {"height_A": -0.73, "neighbours_A": {"N": [2.12]}, "next_atom_beyond_those_A": 2.75, "Voronoi_volume_A3": 18.1, "from_the_nearest_Mo_site_A": 0.28, "Bader_charge_e": 1.48, "moment_muB": 0.03}, "emptiest_Mo_site_before_it_was_emptied": {"height_A": -0.87, "neighbours_A": {"N": [2.23, 2.56], "Si": [2.61, 2.66], "Mo": [2.72, 2.78, 2.8, 2.81, 2.84, 2.94]}, "next_atom_beyond_those_A": 3.13, "Voronoi_volume_A3": 14.8}, "nearest_atom_to_that_site_now_A": 2.17, "Sc_to_that_A": 3.22, "over_the_lowest_form_eV": {"r²SCAN": 1.74}}, {"form": "E", "Sc": {"height_A": -0.3, "neighbours_A": {"N": [2.2, 2.42, 2.52]}, "next_atom_beyond_those_A": 2.8, "Voronoi_volume_A3": 16.5, "from_the_nearest_Mo_site_A": 0.55, "Bader_charge_e": 1.6}, "emptiest_Mo_site_before_it_was_emptied": {"height_A": -0.88, "neighbours_A": {"N": [2.11]}, "next_atom_beyond_those_A": 2.65, "Voronoi_volume_A3": 16.0}, "nearest_atom_to_that_site_now_A": 2.12, "Sc_to_that_A": 3.0, "over_the_lowest_form_eV": {"r²SCAN": 2.01}}, {"form": "F", "Sc": {"height_A": -0.7, "neighbours_A": {"N": [2.13]}, "next_atom_beyond_those_A": 2.7, "Voronoi_volume_A3": 19.3, "from_the_nearest_Mo_site_A": 0.34, "Bader_charge_e": 1.54}, "emptiest_Mo_site_before_it_was_emptied": {"height_A": -1.04, "neighbours_A": {"N": [2.29], "Mo": [2.62, 2.62, 2.7, 2.71, 2.8, 2.94, 2.98, 3.04], "Si": [2.67, 2.74]}, "next_atom_beyond_those_A": 3.2, "Voronoi_volume_A3": 15.0}, "nearest_atom_to_that_site_now_A": 2.24, "Sc_to_that_A": 2.66, "over_the_lowest_form_eV": {"r²SCAN": 2.06}}, {"form": "G", "Sc": {"height_A": -0.85, "neighbours_A": {"N": [2.06]}, "next_atom_beyond_those_A": 2.57, "Voronoi_volume_A3": 18.1, "from_the_nearest_Mo_site_A": 0.4, "Bader_charge_e": 1.52}, "emptiest_Mo_site_before_it_was_emptied": {"height_A": -0.91, "neighbours_A": {"N": [2.32], "Mo": [2.66, 2.7, 2.71, 2.71, 2.72, 2.83, 3.06], "Si": [2.79]}, "next_atom_beyond_those_A": 3.14, "Voronoi_volume_A3": 15.6}, "nearest_atom_to_that_site_now_A": 2.39, "Sc_to_that_A": 2.39, "over_the_lowest_form_eV": {"r²SCAN": 2.09}}, {"form": "H", "Sc": {"height_A": -0.73, "neighbours_A": {"N": [2.17, 2.22]}, "next_atom_beyond_those_A": 2.56, "Voronoi_volume_A3": 14.6, "from_the_nearest_Mo_site_A": 0.11, "Bader_charge_e": 1.51}, "emptiest_Mo_site_before_it_was_emptied": {"height_A": -3.15, "neighbours_A": {"Mo": [2.54, 2.71, 2.71, 2.73, 2.75, 2.75, 2.76, 2.78, 3.13, 3.16, 3.16, 3.22, 3.23, 3.24]}, "next_atom_beyond_those_A": 4.12, "Voronoi_volume_A3": 15.6}, "nearest_atom_to_that_site_now_A": 1.43, "Sc_to_that_A": 3.25, "host_atoms_well_off_their_sites": 1, "over_the_lowest_form_eV": {"r²SCAN": 2.66}}, {"form": "I", "Sc": {"height_A": 1.3, "neighbours_A": {"N": [2.19, 2.4, 2.47, 2.53, 2.67, 2.67], "Si": [2.67, 2.83, 2.86]}, "next_atom_beyond_those_A": 2.89, "Voronoi_volume_A3": 14.8, "from_the_nearest_Mo_site_A": 2.77, "Bader_charge_e": 1.68}, "emptiest_Mo_site_before_it_was_emptied": {"height_A": -0.91, "neighbours_A": {"N": [2.32], "Mo": [2.66, 2.7, 2.71, 2.71, 2.72, 2.83, 3.06], "Si": [2.79]}, "next_atom_beyond_those_A": 3.14, "Voronoi_volume_A3": 15.6}, "nearest_atom_to_that_site_now_A": 2.47, "Sc_to_that_A": 4.43, "over_the_lowest_form_eV": {"r²SCAN": 3.24}}], "main_hops": [{"hop": 1, "between_forms": ["one that isn't listed", "one that isn't listed"], "atoms_that_move_A": [["Sc", 2.92]], "Sc_at_the_top": {"height_A": -0.27, "neighbours_A": {"N": [2.07]}, "next_atom_beyond_those_A": 2.52, "Voronoi_volume_A3": 18.8, "Bader_charge_e": 1.56}, "top_over_the_lowest_form_eV": {"r²SCAN": 3.66}}, {"hop": 2, "between_forms": ["C", "E"], "atoms_that_move_A": [["Sc", 3.06]], "Sc_at_the_top": {"height_A": -0.59, "neighbours_A": {"N": [1.98]}, "next_atom_beyond_those_A": 2.6, "Voronoi_volume_A3": 20.5, "Bader_charge_e": 1.48}, "top_over_its_two_ends_eV": {"r²SCAN": [2.06, 1.71]}, "top_over_the_lowest_form_eV": {"r²SCAN": 3.71}}, {"hop": 3, "between_forms": ["B", "H"], "atoms_that_move_A": [["Mo", 2.8], ["Mo", 1.27]], "Mo_at_the_top": {"height_A": -1.84, "neighbours_A": {"Mo": [2.47, 2.51, 2.63, 2.65, 2.85], "N": [2.82], "Sc": [2.82], "Si": [3.07]}, "next_atom_beyond_those_A": 3.22, "Voronoi_volume_A3": 17.6, "Bader_charge_e": 0.03}, "top_over_its_two_ends_eV": {"r²SCAN": [3.27, 1.06]}, "top_over_the_lowest_form_eV": {"r²SCAN": 3.72}}, {"hop": 4, "between_forms": ["I", "G"], "atoms_that_move_A": [["Mo", 2.69], ["Sc", 2.68]], "Sc_at_the_top": {"height_A": 0.25, "neighbours_A": {"N": [2.05, 2.35], "Si": [2.52], "Mo": [2.67, 2.74]}, "next_atom_beyond_those_A": 2.93, "Voronoi_volume_A3": 17.6, "Bader_charge_e": 1.61}, "top_over_its_two_ends_eV": {"r²SCAN": [0.55, 1.7]}, "top_over_the_lowest_form_eV": {"r²SCAN": 3.79}}, {"hop": 5, "between_forms": ["F", "D"], "atoms_that_move_A": [["Mo", 3.11]], "Mo_at_the_top": {"height_A": -1.24, "neighbours_A": {"N": [2.35, 3.0], "Si": [2.46, 2.92], "Mo": [2.49, 2.51, 2.6], "Sc": [2.84]}, "next_atom_beyond_those_A": 3.09, "Voronoi_volume_A3": 17.5, "Bader_charge_e": 0.12}, "top_over_its_two_ends_eV": {"r²SCAN": [1.86, 2.18]}, "top_over_the_lowest_form_eV": {"r²SCAN": 3.92}}], "lowest_route_along_[-111]": {"hops_in_a_repeat": 29, "repeat_A": {"[-111]": 13.64, "[1-12]": 7.72}, "highest_hop": 5, "migration_barrier_eV": {"r²SCAN": 3.92, "PBEsol": 4.01, "RPBE": 3.62}}, "lowest_route_along_[1-12]": {"hops_in_a_repeat": 17, "repeat_A": {"[-111]": 0.0, "[1-12]": 7.72}, "highest_hop": 3, "migration_barrier_eV": {"r²SCAN": 3.72, "PBEsol": 3.75, "RPBE": 3.4}}}, {"defect": "Sc as an interstitial, or on a site beside an interstitial Mo atom", "searched": {"PET-MAD": {"starts": 313, "paths": 642}, "r²SCAN": {"paths": 11, "further_tops_looked_at": 4}}, "main_hops": [{"hop": 1, "between_forms": ["A", "B"], "atoms_that_move_A": [["Sc", 3.95], ["Si", 1.21]], "Sc_at_the_top": {"height_A": 0.69, "neighbours_A": {"N": [2.05, 2.09]}, "next_atom_beyond_those_A": 2.42, "Voronoi_volume_A3": 14.6, "Bader_charge_e": 1.5}}, {"hop": 2, "between_forms": ["one that isn't listed", "one that isn't listed"], "atoms_that_move_A": [["Sc", 3.11], ["Mo", 2.61], ["Si", 0.92]], "Sc_at_the_top": {"height_A": -0.48, "neighbours_A": {"N": [2.07], "Mo": [2.42, 2.44, 2.46, 2.66]}, "next_atom_beyond_those_A": 2.83, "Voronoi_volume_A3": 15.4, "Bader_charge_e": 1.16}}, {"hop": 3, "between_forms": ["C", "D"], "atoms_that_move_A": [["Sc", 2.85], ["Mo", 2.65], ["Mo", 1.4]], "Sc_at_the_top": {"height_A": 0.33, "neighbours_A": {"N": [2.04]}, "next_atom_beyond_those_A": 2.51, "Voronoi_volume_A3": 18.0, "Bader_charge_e": 1.53}}], "lowest_route_along_[-111]": {"hops_in_a_repeat": 10, "repeat_A": {"[-111]": 13.64, "[1-12]": 0.0}, "highest_hop": 3}, "lowest_route_along_[1-12]": {"hops_in_a_repeat": 5, "repeat_A": {"[-111]": 0.0, "[1-12]": 7.72}, "highest_hop": 1}}], "no_result": "These searches give no activation energy along the interface, since its energies there include the clean cell's own gain.", "notes_on_the_results": {"doubts": ["For Sc as an interstitial, or on a site beside an interstitial Mo atom, at the interface: it probably lies lower just beyond the searched zone, so it may not stay at the interface.", "For Sc as an interstitial, or on a site beside an interstitial Mo atom, at the interface: its highest hop along [-111] moves 3 atoms at once, by 6.9 Å in all, in a cell only 7.7 Å wide, so its barrier may depend on that width."]}, "run_times": ["search for forms and paths on the learned potential PET-MAD, 26 runs (127 to 203 atoms): 1 to 3,924 s each on 8 vCPUs (AMD EPYC, AMD EPYC 9755, Intel Xeon).", "search for forms and paths on the learned potential PET-MAD, 2 runs (201 to 203 atoms): 6,730 to 11,139 s each on 16 vCPUs (AMD EPYC, Intel Xeon 6975P-C).", "force constants on the learned potential PET-MAD, from which DFT's optimiser starts, 24 runs (201 to 203 atoms): 65 to 1,058 s each on 8 vCPUs (AMD EPYC 9755).", "r²SCAN relaxations of forms, paths and saddles in the DFT code, 30 runs (201 to 203 atoms): 21 to 423 s each on one H100.", "r²SCAN single point, with a search for lower electronic states, in the DFT code, 28 runs (127 to 203 atoms): 37 to 72 s each on one H100.", "PBEsol stresses of the perfect crystal, for its lattice, in the DFT code (1 atoms): 5 s on 16 vCPUs (AMD EPYC).", "PBEsol single point, with a search for lower electronic states, in the DFT code, 12 runs (127 to 203 atoms): 26 to 40 s each on one H100.", "RPBE stresses of the perfect crystal, for its lattice, in the DFT code (1 atoms): 4 s on 16 vCPUs (AMD EPYC).", "RPBE single point, with a search for lower electronic states, in the DFT code, 12 runs (127 to 203 atoms): 20 to 31 s each on one H100.", "r²SCAN single point, with a search for lower electronic states, in the DFT code (202 atoms): 45 s on one H200.", "PBEsol single point, with a search for lower electronic states, in the DFT code (202 atoms): 24 s on one H200.", "RPBE single point, with a search for lower electronic states, in the DFT code (202 atoms): 27 s on one H200.", "r²SCAN relaxations of forms, paths and saddles in the DFT code, 6 runs (127 to 128 atoms): 400 to 1,193 s each on 8 vCPUs (AMD EPYC 9755).", "r²SCAN single point, with a search for lower electronic states, in the DFT code (128 atoms): 387 s on 16 vCPUs (AMD EPYC).", "PBEsol single point, with a search for lower electronic states, in the DFT code (128 atoms): 217 s on 16 vCPUs (AMD EPYC).", "RPBE single point, with a search for lower electronic states, in the DFT code (128 atoms): 160 s on 16 vCPUs (AMD EPYC)."]}